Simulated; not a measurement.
{"series": "On amorphous HfF₄, one Hf atom takes one NMe₂ after another", "what_changes": "their number", "about": "These values are gathered from the members' own records, and the series may have further members that aren't given here. A pair of members is compared in the methods that have both. The methods disagree on it if two put it in opposite orders, each by more than any stated margin, and it's otherwise too close to tell if one is within that margin. Signs are counted likewise. A percentage is null where the mean size is within the margin. Agreement between methods doesn't show that they're right.", "quantities": [{"quantity": "the energy to take up the last ligand from its acid, in eV", "methods_and_checks": ["A model of a step in thermal atomic layer etching. Materials and reagents are varied systematically, so this pair needn't be a known or workable etch. Each value is the energy of its equation's right side less the left, so a large positive one is a very unfavourable step. What isn't in square brackets is a gas. Each gas is the one written molecule, though some would condense or form dimers, as those of Al and Ga do strongly. Plane-wave PAW DFT, with no zero-point terms. Learned potentials proposed the structures, r²SCAN+rVV10 converged them, and any other method is a single point on those. RPBE has no dispersion term, so can put a state that dispersion binds, as it does a large adsorbed molecule, far too high. This sort missed our check against the temperatures at which chlorosilanes and TiCl₄ begin to etch fluoride powders, which tests only an order. Over 17 cases, the energy of an atom's whole removal from one flat face in r²SCAN+rVV10 put 28 of 38 like pairs (74%) in the measured order, where the mark was 75% and chance gives 50%. Those cases rest on seven slabs, and no other ligand or sort of surface was tested. With two or more ligands on the atom, one search alone can miss a far lower form. "], "members": [{"member": "1", "note": "[surface] + HNMe₂ → [Hf with 1 NMe₂] + HF. NMe₂ is dimethylamide. Its own record lists a doubt.", "r²SCAN+rVV10": 0.78, "HSE06-D3(BJ)": 0.72, "rev-vdW-DF2": 0.77, "RPBE": 1.19, "ωB97M-V": 0.77}, {"member": "2", "note": "[Hf with 1 NMe₂] + HNMe₂ → [Hf with 2 NMe₂] + HF. NMe₂ is dimethylamide. Its own record lists a doubt.", "r²SCAN+rVV10": 0.84, "HSE06-D3(BJ)": 0.83, "rev-vdW-DF2": 0.86, "RPBE": 1.6, "ωB97M-V": 0.79}, {"member": "3", "note": "[Hf with 2 NMe₂] + HNMe₂ → [Hf with 3 NMe₂] + HF. NMe₂ is dimethylamide. By a learned potential, the surface with 3 NMe₂ on its Hf atom and 3 F fewer is metastable by about 0.5 eV. Its own record lists a doubt.", "r²SCAN+rVV10": 1.4, "HSE06-D3(BJ)": 1.4, "rev-vdW-DF2": 1.42, "RPBE": 2.29, "ωB97M-V": 1.41}, {"member": "4", "note": "[Hf with 3 NMe₂] + HNMe₂ → [Hf with 4 NMe₂] + HF. With 4 NMe₂, the Hf atom has moved 4.4 Å from its site, and is already partly removed. NMe₂ is dimethylamide. By a learned potential, the surface with 3 NMe₂ on its Hf atom and 3 F fewer is metastable by about 0.5 eV. Its own record lists a doubt.", "r²SCAN+rVV10": 2.2, "HSE06-D3(BJ)": 1.71, "rev-vdW-DF2": 1.68, "RPBE": 0.78, "ωB97M-V": 2.19}], "agreement": {"margin": 0.03, "all methods but RPBE": {"on_each_member's_sign": {"agree": 4, "disagree": 0}, "on_each_pair's_order": {"agree": 5, "disagree": 0, "too_close_to_tell": 1}}, "all methods": {"on_each_member's_sign": {"agree": 4, "disagree": 0}, "on_each_pair's_order": {"agree": 2, "disagree": 3, "too_close_to_tell": 1}}, "HSE06-D3(BJ) against r²SCAN+rVV10": {"on_each_member's_sign": {"agree": 4, "disagree": 0}, "on_each_pair's_order": {"agree": 6, "disagree": 0}, "mean_difference": -0.14, "mean_absolute_difference_as_percent_of_the_mean_size": 10.7, "mean_absolute_difference_in_changes_between_members_as_percent_of_their_mean_size": 31.5}, "rev-vdW-DF2 against r²SCAN+rVV10": {"on_each_member's_sign": {"agree": 4, "disagree": 0}, "on_each_pair's_order": {"agree": 6, "disagree": 0}, "mean_difference": -0.123, "mean_absolute_difference_as_percent_of_the_mean_size": 10.9, "mean_absolute_difference_in_changes_between_members_as_percent_of_their_mean_size": 34.2}, "ωB97M-V against r²SCAN+rVV10": {"on_each_member's_sign": {"agree": 4, "disagree": 0}, "on_each_pair's_order": {"agree": 5, "disagree": 0, "too_close_to_tell": 1}, "mean_difference": -0.015, "mean_absolute_difference_as_percent_of_the_mean_size": 1.5, "mean_absolute_difference_in_changes_between_members_as_percent_of_their_mean_size": 3.7}, "RPBE against r²SCAN+rVV10": {"on_each_member's_sign": {"agree": 4, "disagree": 0}, "on_each_pair's_order": {"agree": 3, "disagree": 3}, "mean_difference": 0.16, "mean_absolute_difference_as_percent_of_the_mean_size": 66.7, "mean_absolute_difference_in_changes_between_members_as_percent_of_their_mean_size": 151.0}}}, {"quantity": "the energy for the atom to leave with its ligands, in eV", "methods_and_checks": ["A model of a step in thermal atomic layer etching. Materials and reagents are varied systematically, so this pair needn't be a known or workable etch. Each value is the energy of its equation's right side less the left, so a large positive one is a very unfavourable step. What isn't in square brackets is a gas. Each gas is the one written molecule, though some would condense or form dimers, as those of Al and Ga do strongly. Plane-wave PAW DFT, with no zero-point terms. Learned potentials proposed the structures, r²SCAN+rVV10 converged them, and any other method is a single point on those. RPBE has no dispersion term, so can put a state that dispersion binds, as it does a large adsorbed molecule, far too high. This sort missed our check against the temperatures at which chlorosilanes and TiCl₄ begin to etch fluoride powders, which tests only an order. Over 17 cases, the energy of an atom's whole removal from one flat face in r²SCAN+rVV10 put 28 of 38 like pairs (74%) in the measured order, where the mark was 75% and chance gives 50%. Those cases rest on seven slabs, and no other ligand or sort of surface was tested. With two or more ligands on the atom, one search alone can miss a far lower form. "], "members": [{"member": "1", "note": "[Hf with 1 NMe₂] → [vacancy] + HfF₃(NMe₂). Its own record lists a doubt.", "r²SCAN+rVV10": 3.32, "HSE06-D3(BJ)": 3.04, "rev-vdW-DF2": 2.51, "ωB97M-V": 3.38}, {"member": "2", "note": "[Hf with 2 NMe₂] → [vacancy] + HfF₂(NMe₂)₂. Its own record lists a doubt.", "r²SCAN+rVV10": 3.63, "HSE06-D3(BJ)": 3.31, "rev-vdW-DF2": 2.76, "ωB97M-V": 3.74}, {"member": "3", "note": "[Hf with 3 NMe₂] → [vacancy] + HfF(NMe₂)₃. By a learned potential, the surface with 3 NMe₂ on its Hf atom and 3 F fewer is metastable by about 0.5 eV. Its own record lists a doubt.", "r²SCAN+rVV10": 3.43, "HSE06-D3(BJ)": 3.04, "rev-vdW-DF2": 2.49, "ωB97M-V": 3.51}, {"member": "4", "note": "[Hf with 4 NMe₂] → [vacancy] + Hf(NMe₂)₄. With 4 NMe₂, the Hf atom has moved 4.4 Å from its site, and is already partly removed. By a learned potential, the surface with 4 NMe₂ on its Hf atom and 4 F fewer is metastable by about 0.3 eV. Its own record lists a doubt.", "r²SCAN+rVV10": 2.55, "HSE06-D3(BJ)": 2.56, "rev-vdW-DF2": 2.06, "RPBE": 0.06, "ωB97M-V": 2.61}]}, {"quantity": "the energy of the whole removal from this site, in eV", "methods_and_checks": ["A model of a step in thermal atomic layer etching. Materials and reagents are varied systematically, so this pair needn't be a known or workable etch. Each value is the energy of its equation's right side less the left, so a large positive one is a very unfavourable step. What isn't in square brackets is a gas. Each gas is the one written molecule, though some would condense or form dimers, as those of Al and Ga do strongly. Plane-wave PAW DFT, with no zero-point terms. Learned potentials proposed the structures, r²SCAN+rVV10 converged them, and any other method is a single point on those. RPBE has no dispersion term, so can put a state that dispersion binds, as it does a large adsorbed molecule, far too high. This sort missed our check against the temperatures at which chlorosilanes and TiCl₄ begin to etch fluoride powders, which tests only an order. Over 17 cases, the energy of an atom's whole removal from one flat face in r²SCAN+rVV10 put 28 of 38 like pairs (74%) in the measured order, where the mark was 75% and chance gives 50%. Those cases rest on seven slabs, and no other ligand or sort of surface was tested. With two or more ligands on the atom, one search alone can miss a far lower form. "], "members": [{"member": "1", "note": "[surface] + HNMe₂ → [vacancy] + HfF₃(NMe₂) + HF. Its own record lists a doubt.", "r²SCAN+rVV10": 4.1, "HSE06-D3(BJ)": 3.76, "rev-vdW-DF2": 3.28, "RPBE": 1.88, "ωB97M-V": 4.15}, {"member": "2", "note": "[surface] + 2 HNMe₂ → [vacancy] + HfF₂(NMe₂)₂ + 2 HF. Its own record lists a doubt.", "r²SCAN+rVV10": 5.25, "HSE06-D3(BJ)": 4.86, "rev-vdW-DF2": 4.39, "RPBE": 3.15, "ωB97M-V": 5.3}, {"member": "3", "note": "[surface] + 3 HNMe₂ → [vacancy] + HfF(NMe₂)₃ + 3 HF. Its own record lists a doubt.", "r²SCAN+rVV10": 6.44, "HSE06-D3(BJ)": 5.99, "rev-vdW-DF2": 5.53, "RPBE": 4.47, "ωB97M-V": 6.48}, {"member": "4", "note": "[surface] + 4 HNMe₂ → [vacancy] + Hf(NMe₂)₄ + 4 HF. Its own record lists a doubt.", "r²SCAN+rVV10": 7.77, "HSE06-D3(BJ)": 7.23, "rev-vdW-DF2": 6.79, "RPBE": 5.92, "ωB97M-V": 7.77}], "agreement": {"margin": 0.03, "all methods but RPBE": {"on_each_member's_sign": {"agree": 4, "disagree": 0}, "on_each_pair's_order": {"agree": 6, "disagree": 0}}, "all methods": {"on_each_member's_sign": {"agree": 4, "disagree": 0}, "on_each_pair's_order": {"agree": 6, "disagree": 0}}, "HSE06-D3(BJ) against r²SCAN+rVV10": {"on_each_member's_sign": {"agree": 4, "disagree": 0}, "on_each_pair's_order": {"agree": 6, "disagree": 0}, "mean_difference": -0.43, "mean_absolute_difference_as_percent_of_the_mean_size": 7.3, "mean_absolute_difference_in_changes_between_members_as_percent_of_their_mean_size": 5.4}, "rev-vdW-DF2 against r²SCAN+rVV10": {"on_each_member's_sign": {"agree": 4, "disagree": 0}, "on_each_pair's_order": {"agree": 6, "disagree": 0}, "mean_difference": -0.892, "mean_absolute_difference_as_percent_of_the_mean_size": 15.2, "mean_absolute_difference_in_changes_between_members_as_percent_of_their_mean_size": 4.3}, "ωB97M-V against r²SCAN+rVV10": {"on_each_member's_sign": {"agree": 4, "disagree": 0}, "on_each_pair's_order": {"agree": 6, "disagree": 0}, "mean_difference": 0.035, "mean_absolute_difference_as_percent_of_the_mean_size": 0.6, "mean_absolute_difference_in_changes_between_members_as_percent_of_their_mean_size": 1.3}, "RPBE against r²SCAN+rVV10": {"on_each_member's_sign": {"agree": 4, "disagree": 0}, "on_each_pair's_order": {"agree": 6, "disagree": 0}, "mean_difference": -2.04, "mean_absolute_difference_as_percent_of_the_mean_size": 34.6, "mean_absolute_difference_in_changes_between_members_as_percent_of_their_mean_size": 10.2}}}, {"quantity": "the energy to take up the last ligand from another reagent, in eV", "methods_and_checks": ["A model of a step in thermal atomic layer etching. Materials and reagents are varied systematically, so this pair needn't be a known or workable etch. Each value is the energy of its equation's right side less the left, so a large positive one is a very unfavourable step. What isn't in square brackets is a gas. Each gas is the one written molecule, though some would condense or form dimers, as those of Al and Ga do strongly. Plane-wave PAW DFT, with no zero-point terms. Learned potentials proposed the structures, r²SCAN+rVV10 converged them, and any other method is a single point on those. RPBE has no dispersion term, so can put a state that dispersion binds, as it does a large adsorbed molecule, far too high. This sort missed our check against the temperatures at which chlorosilanes and TiCl₄ begin to etch fluoride powders, which tests only an order. Over 17 cases, the energy of an atom's whole removal from one flat face in r²SCAN+rVV10 put 28 of 38 like pairs (74%) in the measured order, where the mark was 75% and chance gives 50%. Those cases rest on seven slabs, and no other ligand or sort of surface was tested. With two or more ligands on the atom, one search alone can miss a far lower form. "], "members": [{"member": "1", "note": "[surface] + Ga(NMe₂)₃ → [Hf with 1 NMe₂] + GaF(NMe₂)₂. Its own record lists a doubt.", "r²SCAN+rVV10": 0.04, "HSE06-D3(BJ)": 0.04, "rev-vdW-DF2": 0.08, "RPBE": 0.28, "ωB97M-V": 0.08}, {"member": "2", "note": "[Hf with 1 NMe₂] + Ga(NMe₂)₃ → [Hf with 2 NMe₂] + GaF(NMe₂)₂. Its own record lists a doubt.", "r²SCAN+rVV10": 0.11, "HSE06-D3(BJ)": 0.15, "rev-vdW-DF2": 0.16, "ωB97M-V": 0.09}, {"member": "3", "note": "[Hf with 2 NMe₂] + Ga(NMe₂)₃ → [Hf with 3 NMe₂] + GaF(NMe₂)₂. By a learned potential, the surface with 3 NMe₂ on its Hf atom and 3 F fewer is metastable by about 0.5 eV. Its own record lists a doubt.", "r²SCAN+rVV10": 0.66, "HSE06-D3(BJ)": 0.72, "rev-vdW-DF2": 0.72, "RPBE": 1.38, "ωB97M-V": 0.71}, {"member": "4", "note": "[Hf with 3 NMe₂] + Ga(NMe₂)₃ → [Hf with 4 NMe₂] + GaF(NMe₂)₂. With 4 NMe₂, the Hf atom has moved 4.4 Å from its site, and is already partly removed. By a learned potential, the surface with 3 NMe₂ on its Hf atom and 3 F fewer is metastable by about 0.5 eV. Its own record lists a doubt.", "r²SCAN+rVV10": 1.47, "HSE06-D3(BJ)": 1.03, "rev-vdW-DF2": 0.99, "RPBE": -0.13, "ωB97M-V": 1.49}]}, {"quantity": "the energy of the whole removal from this site by that reagent, in eV", "methods_and_checks": ["A model of a step in thermal atomic layer etching. Materials and reagents are varied systematically, so this pair needn't be a known or workable etch. Each value is the energy of its equation's right side less the left, so a large positive one is a very unfavourable step. What isn't in square brackets is a gas. Each gas is the one written molecule, though some would condense or form dimers, as those of Al and Ga do strongly. Plane-wave PAW DFT, with no zero-point terms. Learned potentials proposed the structures, r²SCAN+rVV10 converged them, and any other method is a single point on those. RPBE has no dispersion term, so can put a state that dispersion binds, as it does a large adsorbed molecule, far too high. This sort missed our check against the temperatures at which chlorosilanes and TiCl₄ begin to etch fluoride powders, which tests only an order. Over 17 cases, the energy of an atom's whole removal from one flat face in r²SCAN+rVV10 put 28 of 38 like pairs (74%) in the measured order, where the mark was 75% and chance gives 50%. Those cases rest on seven slabs, and no other ligand or sort of surface was tested. With two or more ligands on the atom, one search alone can miss a far lower form. "], "members": [{"member": "1", "note": "[surface] + Ga(NMe₂)₃ → [vacancy] + HfF₃(NMe₂) + GaF(NMe₂)₂. Its own record lists a doubt.", "r²SCAN+rVV10": 3.36, "HSE06-D3(BJ)": 3.08, "rev-vdW-DF2": 2.59, "ωB97M-V": 3.45}, {"member": "2", "note": "[surface] + 2 Ga(NMe₂)₃ → [vacancy] + HfF₂(NMe₂)₂ + 2 GaF(NMe₂)₂. Its own record lists a doubt.", "r²SCAN+rVV10": 3.78, "HSE06-D3(BJ)": 3.5, "rev-vdW-DF2": 3.0, "RPBE": 1.32, "ωB97M-V": 3.91}, {"member": "3", "note": "[surface] + 3 Ga(NMe₂)₃ → [vacancy] + HfF(NMe₂)₃ + 3 GaF(NMe₂)₂. Its own record lists a doubt.", "r²SCAN+rVV10": 4.24, "HSE06-D3(BJ)": 3.95, "rev-vdW-DF2": 3.45, "RPBE": 1.74, "ωB97M-V": 4.39}, {"member": "4", "note": "[surface] + 4 Ga(NMe₂)₃ → [vacancy] + Hf(NMe₂)₄ + 4 GaF(NMe₂)₂. Its own record lists a doubt.", "r²SCAN+rVV10": 4.83, "HSE06-D3(BJ)": 4.5, "rev-vdW-DF2": 4.02, "RPBE": 2.28, "ωB97M-V": 4.98}]}]}